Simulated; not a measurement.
{"formula": "KGaSnSe4", "space_group": "I222", "property": "the gap and the moments in a hybrid functional", "method": {"name": "a hybrid functional, starting from the crystal as relaxed in r²SCAN+rVV10", "program": "dft", "settings": {"hybrid": "r2SCAN0"}, "run_in": "r²SCAN0", "as_run": ["The DFT code calculated the crystal as relaxed in r²SCAN+rVV10, with no atom moved, in r²SCAN0, which has 25% exact exchange at every range, with the rest of exchange and correlation from r²SCAN."], "in_general": "Bands and any moments are made self-consistent in the hybrid from the ground state's magnetic order, with atoms held and without spin–orbit coupling. The less a crystal screens, the more exact exchange it needs. In our tests against 125 nonmagnetic solids' measured gaps, HSE06 was mostly nearer where PBE0 gave under 5 eV, which averaged 0.5 too wide. PBE0 was nearer above. Beyond 6.5 eV both fell short. The DFT code gives the levels and the moments, and our own scripts find the band edges among them.", "caveats": ["The real crystal is tetragonal, of the TlSe type, with Ga and Sn mixed on one site and half its K sites empty. This is an ordered model of it, in I222."]}, "notes": ["The DFT code calculated the crystal as relaxed in r²SCAN+rVV10, with no atom moved, in r²SCAN0, which has 25% exact exchange at every range, with the rest of exchange and correlation from r²SCAN."], "structure": {"cell": {"a": 6.434, "b": 8.118, "c": 8.126}, "sites": [["K", "2a", 0, 0, 0], ["Ga", "2c", 0, 0, 0.5], ["Sn", "2d", 0, 0.5, 0], ["Se", "8k", 0.2368, 0.1676, 0.662]], "relaxed_in": "r²SCAN+rVV10", "starting_structure": "a guess, made by ordering the partly filled sites of an entry of the Crystallography Open Database"}, "values": {"band_gap_by_r²SCAN0_in_eV": 3.5}, "notes_on_the_results": {"notes": ["Band gap (r²SCAN0): 3.50 eV, indirect, from a point near k = (0, 0.28, 0.27) to the zone-boundary point k = (0, 0, 1). The least direct gap is 3.54 eV, at the zone-boundary point k = (0, 0, 1). r²SCAN+rVV10's own gap is 1.98 eV, and direct. Here k is in the reciprocal axes of the conventional cell."]}, "run_times": {"this_calculation": ["r²SCAN0 single point with band energies (7 atoms, 45 k-points, bands at 8 k-points): 29 s on 16 vCPUs (Intel Xeon)."]}}